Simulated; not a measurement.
{"formula": "TbTiGe", "space_group": "I4/mmm", "property": "Bader charges", "method": {"name": "r²SCAN, with Bader's analysis of the density", "program": "our DFT code", "known_error": "In our tests on ten compounds of lanthanides with 4f in the core, our DFT code's charge on the lanthanide was 0.03 to 0.08 e higher than VASP's, and no other element's differed by more."}, "notes": ["A Bader charge is not an oxidation state: in a salt it's usually smaller, and in an alloy it also counts how the atoms share the space.", "Our own script averages the atoms' charges, and gives any maximum of the density on a bond between two like atoms of a non-metal or metalloid to those atoms.", "Electrons between the atoms, as in an electride, count as an atom's unless the density has a maximum there.", "The remaining notes are on the crystal's structure and ground state.", "Tb is calculated as trivalent, with its 4f electrons held in the core, so their moment and levels are left out. Its PAW file is pslibrary's, regenerated with an added f projector that was set by agreement with VASP.", "r²SCAN can give a metal moments that are too large, or that the real one lacks, and can choose the wrong order."], "values": {"mean_charges_e": {"Tb": 1.37, "Ti": 0.74, "Ge": -2.1}, "mean_basin_volumes_Å3": {"Tb": 19.3, "Ti": 14.9, "Ge": 29.5}}, "structure": {"cell": {"a": 4.062, "c": 15.448}, "sites": [["Tb", "4e", 0, 0, 0.1744], ["Ti", "4c", 0, 0.5, 0], ["Ge", "4e", 0, 0, 0.3779]], "relaxed_in": "r²SCAN", "starting_structure": "a calculated one from the Materials Project"}, "ground_state": {"method": "r²SCAN", "program": "our DFT code", "energy_above_hull_meV_per_atom": 0, "magnetic_order_without_4f_moments": "ferromagnetic"}, "run_times": {"this_property": ["Our DFT code, r²SCAN single point with Bader charges (6 atoms, 800 k-points, spin-polarised): 62 s on 4 vCPUs (AMD EPYC)."]}}